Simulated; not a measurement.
{"series": "Core levels of the products of the adsorption of the hydrides of Si, P, S and Cl on Ru(0001), with a quarter layer of O in hcp hollows (2×2)", "what_changes": "the element", "about": "These values are gathered from the members' own records, and the series may have further members that aren't given here. A pair of members is compared in the methods that have both. The methods disagree on it if two put it in opposite orders, each by more than any stated margin, and it's otherwise too close to tell if one is within that margin. Signs are counted likewise. A percentage is null where the mean size is within the margin. Agreement between methods doesn't show that they're right.", "quantities": [{"quantity": "shift of the named atom's line from the free molecule's, in eV", "methods_and_checks": ["Plane-wave PAW DFT in VASP 6.6.1, as the difference of total energies with and without a core hole, corrected on a surface for the hole's periodic images. Each functional takes the same structure, which r²SCAN+rVV10 in our DFT code relaxed, mostly from a learned potential's proposal. Each element's binding energies are tied to one measured line, so the functionals' agreement on their size shows little, and it's their changes between members that test them. The runs have a frozen core, and on our test molecules r²SCAN's 2p shifts of Al, Si, P and S were on average 6 to 7% larger than all-electron PySCF's, by up to 0.6 eV, and some metals' were off by as large a share or more. A small shift whose initial- and final-state parts nearly cancel can be off by a larger one. A member with unlike atoms of an element gives the sort that its note names. Unless the quantity names an element, that atom can be of another element from one member to the next, as the one that binds comes first. Outside metals each face has its own zero, its vacuum level, so a change of binding energy between faces includes that of their potentials, and spectra wouldn't show it as it stands. Members can differ in their site and coverage, and their own records have the known errors."], "members": [{"member": "SiH4", "note": "2p3/2 of Si in SiH2, bonded to 2 H, and to 3 Ru of the surface; counted from free SiH4's Si bonded to 4 H; its sort is unchecked against measurements", "r²SCAN": -2.43, "RPBE": -2.56, "PBEsol": -2.22}, {"member": "PH3", "note": "2p3/2 of P in PH2, bonded to 2 H, and to 3 Ru of the surface; counted from free PH3's P bonded to 3 H; its sort is unchecked against measurements", "r²SCAN": -2.33, "RPBE": -2.46, "PBEsol": -2.17}, {"member": "HCl", "note": "2p3/2 of Cl, bonded to 3 Ru of the surface; counted from free HCl's Cl bonded to H", "r²SCAN": -3.68, "RPBE": -3.77, "PBEsol": -3.43}], "agreement": {"margin": 0.1, "all methods": {"on_each_member's_sign": {"agree": 3, "disagree": 0}, "on_each_pair's_order": {"agree": 2, "disagree": 0, "too_close_to_tell": 1}}, "RPBE against r²SCAN": {"on_each_member's_sign": {"agree": 3, "disagree": 0}, "on_each_pair's_order": {"agree": 2, "disagree": 0, "too_close_to_tell": 1}, "mean_difference": -0.117, "mean_absolute_difference_as_percent_of_the_mean_size": 4.1, "mean_absolute_difference_in_changes_between_members_as_percent_of_their_mean_size": 3.0}, "PBEsol against r²SCAN": {"on_each_member's_sign": {"agree": 3, "disagree": 0}, "on_each_pair's_order": {"agree": 2, "disagree": 0, "too_close_to_tell": 1}, "mean_difference": 0.207, "mean_absolute_difference_as_percent_of_the_mean_size": 7.3, "mean_absolute_difference_in_changes_between_members_as_percent_of_their_mean_size": 6.7}}}, {"quantity": "shift from the substrate's own line, of a surface atom that the species has changed, in eV", "methods_and_checks": ["Plane-wave PAW DFT in VASP 6.6.1, as the difference of total energies with and without a core hole, corrected on a surface for the hole's periodic images. Each functional takes the same structure, which r²SCAN+rVV10 in our DFT code relaxed, mostly from a learned potential's proposal. Each element's binding energies are tied to one measured line, so the functionals' agreement on their size shows little, and it's their changes between members that test them. The runs have a frozen core, and on our test molecules r²SCAN's 2p shifts of Al, Si, P and S were on average 6 to 7% larger than all-electron PySCF's, by up to 0.6 eV, and some metals' were off by as large a share or more. A small shift whose initial- and final-state parts nearly cancel can be off by a larger one. A member with unlike atoms of an element gives the sort that its note names. Unless the quantity names an element, that atom can be of another element from one member to the next, as the one that binds comes first. Outside metals each face has its own zero, its vacuum level, so a change of binding energy between faces includes that of their potentials, and spectra wouldn't show it as it stands. Members can differ in their site and coverage, and their own records have the known errors."], "members": [{"member": "SiH4", "note": "3d5/2 of surface Ru bonded to H, O and 9 Ru, and to Si of the species; its sort is unchecked against measurements", "r²SCAN": 0.01, "RPBE": 0.0, "PBEsol": -0.02}, {"member": "PH3", "note": "3d5/2 of surface Ru bonded to H and 9 Ru, and to P of the species; its sort is unchecked against measurements", "r²SCAN": -0.32, "RPBE": -0.3, "PBEsol": -0.32}, {"member": "HCl", "note": "3d5/2 of surface Ru bonded to 9 Ru, and to Cl of the species", "r²SCAN": -0.4, "RPBE": -0.37, "PBEsol": -0.34}], "agreement": {"margin": 0.1, "all methods": {"on_each_member's_sign": {"agree": 2, "disagree": 0, "too_close_to_tell": 1}, "on_each_pair's_order": {"agree": 2, "disagree": 0, "too_close_to_tell": 1}}, "RPBE against r²SCAN": {"on_each_member's_sign": {"agree": 2, "disagree": 0, "too_close_to_tell": 1}, "on_each_pair's_order": {"agree": 2, "disagree": 0, "too_close_to_tell": 1}, "mean_difference": 0.0133, "mean_absolute_difference_as_percent_of_the_mean_size": 8.2, "mean_absolute_difference_in_changes_between_members_as_percent_of_their_mean_size": 9.8}, "PBEsol against r²SCAN": {"on_each_member's_sign": {"agree": 2, "disagree": 0, "too_close_to_tell": 1}, "on_each_pair's_order": {"agree": 2, "disagree": 0, "too_close_to_tell": 1}, "mean_difference": 0.01, "mean_absolute_difference_as_percent_of_the_mean_size": 12.3, "mean_absolute_difference_in_changes_between_members_as_percent_of_their_mean_size": 22.0}}}]}